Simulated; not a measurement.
{"formula": "Fr2NaCeF6", "space_group": "Fm-3m", "property": "effective masses", "method": {"name": "r²SCAN+U without spin–orbit coupling or phonons, as the bare bands' conductivity masses, averaged over each edge's carriers at 300 K", "program": "The DFT code and BoltzTraP2 26.3.1"}, "notes": ["The distance to the next band is the least at one k-point, among the states within 0.1 eV of the edge.", "A density-of-states mass is that of one band with both spins which would hold as many carriers.", "Spin–orbit coupling on its heavy atoms can change the masses markedly.", "The moments are held in their order, which a real crystal may have lost at 300 K. Another order, even of nearly the same energy, can halve or double a heavy mass.", "Values are capped at 50 mₑ. A heavier mass is only rough, and the interpolation's noise can make it far too light.", "These masses can depend strongly on the U, and with the same U two codes differed by a quarter in one of our tests. Real carriers in such a crystal may hop as small polarons, which are left out.", "The remaining notes are on the crystal's structure and ground state.", "Nearly all the compounds of Fr from which the hull is built are copies of like elements' compounds, so a missing competing phase is likelier than usual.", "In our tests on UO₂, CeO₂ and CeF₃, the gap in r²SCAN+U was about 1 to 3 eV too narrow (against the measured gaps in Chen and Kaltsoyannis, J. Phys. Chem. C 126, 11426, 2022; Lukens et al., Chemical Science, 2023; and Itoh et al., Journal of Luminescence, 2009).", "r²SCAN+U can choose the wrong magnetic order, or give one to a crystal that really has none."], "caution": "Some of these results are doubtful; see the notes after them.", "structure": {"cell": {"a": 9.305}, "sites": [["Fr", "8c", 0.25, 0.25, 0.25], ["Na", "4a", 0, 0, 0], ["Ce", "4b", 0.5, 0.5, 0.5], ["F", "24e", 0.2526, 0, 0]], "relaxed_in": "r²SCAN+U (U = 1 eV on Ce)", "starting_structure": "a guess, made by putting other elements into another crystal's structure, with its cell estimated from like compounds, by learned potentials and a fit to DFT's volumes"}, "values": {"electron_mass_mₑ": "over 50", "electron_density_of_states_mass_mₑ": 36, "effective_density_of_conduction_states_at_300_K_per_cm3": 5.5e+21, "conduction_bottom_at": "L", "distance_to_the_next_conduction_band_of_its_spin_eV": 0.0, "distance_to_the_conduction_bottom_of_the_other_spin_eV": 0.36, "hole_mass_mₑ": "over 50", "hole_density_of_states_mass_mₑ": 31, "effective_density_of_valence_states_at_300_K_per_cm3": 4.3e+21, "valence_top_at": "W", "distance_to_the_next_valence_band_of_its_spin_eV": "over 3", "distance_to_the_valence_top_of_the_other_spin_eV": "over 3"}, "ground_state": {"method": "r²SCAN+U", "program": "dft", "energy_above_hull_meV_per_atom": 0, "magnetic_order": "ferromagnetic", "kind_of_order_is_decided_in_this_method": false}, "notes_on_the_results": {"notes": ["Electrons, whose edge lies at L: 260 mₑ in all directions. Their density-of-states mass, that of one band with both spins which would hold as many carriers as all their valleys do, is 36.3 mₑ. At the edge's own wavevector, the next band of its spin lies 0.04 eV higher. Among the states within 0.1 eV of the edge, that vertical distance falls to zero. The other spin's edge lies about 0.36 eV higher.", "The valence band comes within 0.02 eV of its top at L too.", "Holes, whose edge lies at W: 1700 mₑ in all directions. Their band comes within 0.02 eV of that edge at L, where the gap counts as direct. Their density-of-states mass, that of one band with both spins which would hold as many carriers as all their valleys do, is 30.7 mₑ. At the edge's own wavevector, the next band of its spin lies 4.62 eV lower. Among the states within 0.1 eV of the edge, that vertical distance falls to about 4.58 eV. The other spin's edge lies about 4.57 eV lower.", "HSE06 puts the conduction bottom at Γ, so the electrons' masses may differ from these.", "The gap of these bands, 2.37 eV, is well under HSE06's, 4.11, so their edges may be other states than the real ones, or have other shapes.", "The conduction band may be cerium's 4f, which r²SCAN misplaces.", "The remaining notes are on the crystal's structure and ground state.", "The magnetic order is undecided, since the lowest states are too close to rank with confidence."], "on_the_method": {"known_error": "We have no test on magnets or on bands as narrow as its electrons' and holes', whose masses depend strongly on the functional and the U, and whose real carriers often hop as small polarons."}}, "run_times": {"this_property": ["r²SCAN+U single point with band energies (10 atoms, 6×6×6 k-mesh, bands at 20 k-points, spin-polarised): 62 s on 4 vCPUs (Intel Xeon).", "r²SCAN+U single point with band energies, 3 runs (10 atoms, 6×6×6 k-mesh, spin-polarised): from 10 s (bands at 42 k-points) to 45 s (bands at 320 k-points) on 16 vCPUs, summing to 87 s.", "BoltzTraP2, band interpolation and Boltzmann transport (10 atoms, 6 bands, 22 irreducible k-points): 4 s on 4 vCPUs (AMD EPYC).", "Together these used 28 vCPU-minutes."]}}